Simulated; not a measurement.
{"step": "As–H → bare As + H in a nearby bond, in a cell of charge −1", "site": "a dangling bond on As, backed by one As, one Ga and one In", "place": "1.3 Å into the In₀.₅Ga₀.₅As from interface 1, the upper As-terminated (001) face of In₀.₅Ga₀.₅As under Al₂O₃", "stack": "Al₂O₃ on As-terminated In₀.₅Ga₀.₅As(001)", "series": ["H that leaves one passivated site, to end in a nearby bond (at H105, a dangling bond on As, backed by one As, one Ga and one In) in a stack of Al₂O₃ on As-terminated In₀.₅Ga₀.₅As(001), by the charge", "the step X–H → bare X + H in a nearby bond, in a cell of charge −1 (X is the site's own atom), at the dangling bonds in a stack of Al₂O₃ on As-terminated In₀.₅Ga₀.₅As(001)"], "model": "The clean cell has 247 atoms and is 11.8 × 11.7 Å in the plane. It repeats 20 Å of In₀.₅Ga₀.₅As and 12 Å of amorphous Al₂O₃, with no vacuum. The cell is a periodic stack of 20 Å of In₀.₅Ga₀.₅As(001), at its own r²SCAN lattice in the plane, and 12 Å of amorphous Al₂O₃, of about 3.2 g/cm³. The alloy is ordered, with In and Ga in alternate planes that are normal to the interface. The channel's two faces have 13 As–Al and 4 As–H bonds, and 4 As–As between their own atoms. The film has just enough oxygen to close every shell. The learned potentials NEP89 and PET-MAD melted the film and cooled it over about 110 ps, with restraints that kept the faces' chosen bonds, the layers and a small dipole, and kept it from crystallising. It was chosen from several such quenches for a clean gap and a weak field in the channel, in r²SCAN. r²SCAN made and undid 12 defects in it, to let it settle, and relaxed its atoms and its period. A real interface has many local structures, and this is only one model. Its faces' As was allowed to bond to the film's metal but not to O, which sets a large dipole. Seven As atoms there are threefold. In HSE06 the film's bands, and probably its defects' levels with them, lie 1.7 eV lower against the channel than on a cation-terminated (001) face, and the barrier for electrons is 1.1 eV in place of 2.8. Measured barriers are nearer the latter.", "method": "Plane-wave PAW DFT in our DFT code, with waves that fade out about a cutoff of 510 eV and end at 561, the one k-point (¼, ¼, ¼) and 0.01 eV of Gaussian smearing. A model of springs sketched routes for this step, with its possible partners and the sides from which they meet. A learned potential followed those, and proposed 3 routes. The meta-GGA r²SCAN took a single point at each one's top, and relaxed the ends of the lowest 1, with all atoms free in a fixed lattice. It ran a climbing-image nudged elastic band of five inner images on 1 of them. The screened hybrid HSE06 then relaxed that route's ends and band again. The values in the double range-separated hybrid HISS are single points on HSE06's structures. A charge's periodic images are removed by this study's own solution of Komsa and Pasquarello's model for layered dielectrics. A band edge is the bulk's in the same functional, lined up by the potential in its layer. Every functional's start, top and end were solved with a search for lower electronic states. This is one step at one site of one model, and another mechanism can be lower. The energies have no vibrations, tunnelling or temperature.", "known_errors": "Against 10 measured activation energies of H₂'s reaction with dangling bonds and of the H's loss, with zero-point terms, HSE06 was 0.35 eV off on average (16% of their size). That missed our marks, but beat predicting no change between like cases. The others' mean misses were: HISS 0.36 eV (17%), r²SCAN 0.39 eV (18%). At the Si and Ge of a channel, its barriers counted from H₂ in the gas were on average 0.33 eV too low (21%), and its energies to free an H atom 0.48 eV too high (18%). Some of the measured barriers count from H₂ dissolved in the oxide, which could move that first error by 0.1 eV (6%) either way. Those are all in Si, SiGe, SiC or SiO₂, and no other material's, passivant's or step's energy was checked. This stack's HSE06 barrier for holes from In₀.₅Ga₀.₅As into amorphous Al₂O₃, as a mean over its interfaces, is 1.17 eV (44%) over one laboratory's measurement. This stack's HSE06 barrier for electrons from the valence edge of In₀.₅Ga₀.₅As into amorphous Al₂O₃, as a mean over its interfaces, is 1.76 eV (52%) under the median of 2 laboratories' measurements. In 162 cases drawn at random, a wider search from another seed found a top over 0.1 eV lower in r²SCAN for 11, by up to 1.05 eV (65% of its barrier). In 124 cases, VASP's r²SCAN barrier on the same structures differed by 0.01 eV on average (0.9%).", "notes": ["In HSE06 and r²SCAN H248 ends on As104 alone, and not midway in a bond.", "In HSE06 and r²SCAN the program warned that an end may lie above its minimum, which would make the barrier from it too low.", "In HSE06 and r²SCAN an atom over 5 Å away moves by over 0.4 Å between the ends, so the energies may include a change in the stack itself.", "In HSE06 the path passes a well of at least 0.33 eV, so it is more than one step, and only one of its tops was climbed.", "In HSE06 the path dips at least 0.19 eV under its end on that side of the top, so the barrier from that dip is higher.", "In r²SCAN the path passes a well of at least 0.31 eV, so it is more than one step, and only one of its tops was climbed.", "In r²SCAN the path dips at least 0.20 eV under its end on that side of the top, so the barrier from that dip is higher.", "In HSE06, HISS and r²SCAN the start has spin or a change of bonds elsewhere in the stack. Its energy then depends on this thin cell, so no barrier or reaction energy uses it."], "conventions": "The reaction energy is the end's less the start's. Each is this route's own local minimum, with the reactants or the products side by side, and their lowest form can lie well under it. Atoms keep their numbers in the clean stack, but for added ones and the site's own H, which follow those, and z runs across the layers. Each near atom is given in one periodic image, so a bond may cross the cell's edge. An IAO charge is an atom's charge in our DFT code's intrinsic atomic orbitals. This thin cell's gap is wider than the bulk's, so it can hold a carrier on atoms that it would leave in a thick layer.", "bonds_in_HSE06": {"broken": ["In13–Al115", "As99–As104", "As99–H248"], "formed": ["As5–Al115", "As104–H248"]}, "reverse_barrier_eV": {"HSE06": 0.57, "HISS": 0.62, "r²SCAN": 0.54}, "eV over the neutral passivated site alone and an electron at the conduction edge of In₀.₅Ga₀.₅As": {"top": {"HSE06": 1.37, "HISS": 1.23, "r²SCAN": 1.35}, "end": {"HSE06": 0.8, "HISS": 0.61, "r²SCAN": 0.81}}, "paths": {"HSE06": {"distance_along_it_angstrom": [0.0, 1.14, 2.13, 3.1, 3.67, 4.99, 5.85], "uncorrected_energy_eV": [0.0, 0.12, 0.86, 0.16, 0.1, 0.43, 0.29], "lengths_angstrom": {"As5–Al115": [3.28, 2.81, 2.63, 2.64, 2.63, 2.63, 2.63], "In13–Al115": [2.79, 2.96, 3.29, 3.28, 3.29, 3.29, 3.29], "In89–H248": [4.62, 4.59, 4.35, 3.92, 3.62, 3.17, 3.06], "As99–As104": [2.49, 2.49, 3.29, 4.0, 3.92, 3.56, 3.94], "As99–H248": [1.52, 1.52, 1.5, 1.52, 1.52, 1.85, 2.68], "As104–H248": [3.06, 3.08, 3.25, 2.93, 2.67, 1.72, 1.53]}}, "r²SCAN": {"distance_along_it_angstrom": [0.0, 1.05, 2.07, 3.05, 3.52, 4.92, 5.79], "uncorrected_energy_eV": [0.0, 0.08, 0.74, 0.05, 0.0, 0.31, 0.2], "lengths_angstrom": {"As5–Al115": [3.25, 2.82, 2.62, 2.63, 2.63, 2.64, 2.63], "In13–Al115": [2.79, 2.96, 3.28, 3.28, 3.28, 3.28, 3.29], "In89–H248": [4.63, 4.62, 4.38, 3.92, 3.71, 3.18, 3.05], "As99–As104": [2.5, 2.5, 3.31, 4.0, 3.99, 3.56, 3.93], "As99–H248": [1.52, 1.52, 1.5, 1.52, 1.52, 1.82, 2.69], "As104–H248": [3.07, 3.08, 3.31, 2.93, 2.79, 1.75, 1.53]}}}, "hydrogen's_vibrations_in_r²SCAN": {"moving_atoms_with_all_others_held": ["H248"], "harmonic_modes_per_cm": {"start": [498, 620, 2138], "top": ["174i", 517, 2202], "end": [464, 578, 2060]}, "zero_point_energy_to_add_eV": {"barrier": {"H": -0.033, "D": -0.024}, "reverse_barrier": {"H": -0.024, "D": -0.017}, "reaction_energy": {"H": -0.01, "D": -0.007}}}, "electrons_in_HSE06": {"gap of In₀.₅Ga₀.₅As, eV": 0.52, "start": {"iao_charges": {"H248": -0.02, "As99": 0.06, "In89": 0.22, "As104": -0.14}, "hirshfeld_spins": {"As5": 0.29, "As2": 0.12, "Al115": 0.12, "In13": 0.1}}, "top": {"iao_charges": {"H248": 0.01, "As99": -0.18, "In89": 0.25, "As104": -0.23}, "hirshfeld_spins": {"As104": 0.45, "As99": 0.25}, "localised orbitals over the valence edge of In₀.₅Ga₀.₅As": [{"eV": -0.07, "spin": "down", "filling": 1.0, "largest_shares": {"As99": 0.24, "As104": 0.21, "As88": 0.06, "As83": 0.04}}, {"eV": 0.64, "spin": "up", "filling": 1.0, "largest_shares": {"As104": 0.31, "As99": 0.28}}, {"eV": 1.85, "spin": "down", "filling": 0.0, "largest_shares": {"As104": 0.23, "As99": 0.12}}]}, "end": {"iao_charges": {"H248": -0.02, "As99": -0.16, "In89": 0.24, "As104": -0.15}, "hirshfeld_spins": {"As99": 0.74}, "localised orbitals over the valence edge of In₀.₅Ga₀.₅As": [{"eV": 1.23, "spin": "down", "filling": 0.0, "largest_shares": {"As99": 0.53}}]}}, "ends_in_HSE06": {"start": [{"atom": "H248", "bonds_angstrom": {"As99": 1.515}}, {"atom": "As99", "bonds_angstrom": {"H248": 1.515, "As104": 2.487, "Ga92": 2.592, "In91": 2.642}, "bond_angles_degrees": [97.0, 104.2, 106.9, 110.1, 115.6, 121.0]}, {"atom": "In89", "bonds_angstrom": {"As97": 2.626, "As83": 2.665, "As104": 2.67, "As86": 2.692}, "bond_angles_degrees": [88.7, 101.8, 105.2, 111.5, 116.9, 124.9]}, {"atom": "As104", "bonds_angstrom": {"As99": 2.487, "Ga96": 2.549, "In89": 2.67}, "bond_angles_degrees": [92.6, 102.0, 107.4]}], "end": [{"atom": "H248", "bonds_angstrom": {"As104": 1.53}}, {"atom": "As99", "bonds_angstrom": {"Ga92": 2.463, "In91": 2.632}, "bond_angles_degrees": [104.7]}, {"atom": "In89", "bonds_angstrom": {"As97": 2.64, "As104": 2.656, "As83": 2.674, "As86": 2.72}, "bond_angles_degrees": [86.2, 103.9, 106.2, 113.2, 118.8, 121.4]}, {"atom": "As104", "bonds_angstrom": {"H248": 1.53, "Ga96": 2.461, "In89": 2.656}, "bond_angles_degrees": [88.1, 89.7, 104.6]}]}, "near_atoms_in_HSE06_angstrom": {"start": {"H248": [-0.03, -0.23, -0.19], "As99": [-0.36, 0.06, -1.64], "O170": [1.51, -0.36, 2.26], "Al200": [1.01, -2.04, 1.9], "O229": [-0.73, -1.5, 2.45], "O217": [-1.45, 1.0, 2.71], "As104": [-2.3, 1.55, -1.22], "Al185": [-0.05, -0.03, 3.24], "O153": [0.28, -3.23, 0.62], "Ga92": [1.76, 0.94, -2.86], "In91": [-1.43, -2.14, -2.65], "O128": [2.7, -2.72, 1.42], "As100": [3.57, 1.68, -1.28], "In89": [-1.18, 3.59, -2.53], "Al135": [1.88, -3.94, 0.31], "O191": [-4.2, -0.39, 1.27], "As97": [1.02, 4.4, -1.34], "As83": [0.33, 2.32, -4.32], "O247": [-3.36, 3.62, 0.61], "As88": [-2.97, -0.79, -4.27], "Ga96": [-4.16, 0.85, -2.83], "Al225": [-4.64, 2.79, 1.38], "In75": [-1.27, 0.71, -5.64], "Ga90": [1.68, -5.4, -2.72], "H106": [-4.53, 4.16, -1.38], "As86": [-2.81, 5.16, -3.98], "Al115": [4.36, -5.44, 10.65], "As5": [-5.03, 5.19, 12.52], "In13": [4.34, -5.67, 13.43]}, "top, those over 0.1 Å from the start": {"H248": [0.0, 0.0, 0.0], "As99": [0.11, -0.3, -1.47], "As104": [-2.65, 1.46, -1.17], "Ga92": [1.79, 0.86, -2.8], "In91": [-1.46, -2.05, -2.54], "In89": [-1.31, 3.4, -2.37], "As83": [0.29, 2.27, -4.21], "O247": [-3.31, 3.7, 0.59], "Ga96": [-4.34, 0.9, -2.82], "Al225": [-4.56, 2.75, 1.25], "Ga90": [1.57, -5.41, -2.72], "Al115": [4.58, -5.54, 10.54], "As5": [-5.52, 5.44, 12.35], "In13": [4.08, -5.46, 13.79]}, "end, those over 0.1 Å from the start": {"H248": [-1.68, 0.57, -1.82], "As99": [0.57, -0.69, -1.08], "Al200": [0.98, -1.99, 1.76], "As104": [-2.62, 1.62, -1.21], "O153": [0.26, -3.33, 0.62], "Ga92": [1.75, 0.72, -2.72], "In91": [-1.25, -1.97, -2.49], "In89": [-1.25, 3.53, -2.45], "As83": [0.32, 2.2, -4.15], "As88": [-2.96, -0.76, -4.13], "Ga96": [-4.32, 0.92, -2.84], "Al115": [4.56, -5.54, 10.54], "As5": [-5.53, 5.45, 12.34], "In13": [4.09, -5.45, 13.8]}}, "run_times": ["r²SCAN relaxation in our DFT code (247 atoms): 162 s on 16 vCPUs (AMD EPYC).", "r²SCAN single point with a search for lower states in our DFT code, 4 runs (247 atoms): 108 to 468 s each on 32 vCPUs (AMD EPYC, Intel Xeon).", "sketches of the reaction's routes from a model of springs: 2 s on 2 vCPUs (AMD EPYC).", "searches for saddles and their ends with a learned potential, and not DFT (247 atoms): 35 s on one shared H100.", "r²SCAN single point in our DFT code, 3 runs (247 atoms): 252 to 300 s each on 16 vCPUs (AMD EPYC, Intel Xeon).", "r²SCAN relaxation of a reaction's end in our DFT code, 4 runs (247 atoms): 308 to 765 s each on 16 vCPUs (AMD EPYC, AMD EPYC 9755).", "r²SCAN elastic band in our DFT code (247 atoms): 4,152 s on 32 vCPUs (Intel Xeon).", "HSE06 relaxation in our DFT code (247 atoms): 280 s on 32 vCPUs (AMD EPYC).", "HSE06 single point with a search for lower states in our DFT code (247 atoms): 54 s on one H200.", "HSE06 relaxation of a reaction's end in our DFT code, 2 runs (247 atoms): 581 to 1,258 s each on 32 vCPUs (AMD EPYC, Intel Xeon).", "HSE06 elastic band in our DFT code (247 atoms): 471 s on one H100.", "HSE06 single point with a search for lower states in our DFT code, 3 runs (247 atoms): 60 to 67 s each on one H100.", "HISS single point with a search for lower states in our DFT code, 3 runs (247 atoms): 73 to 82 s each on one H100.", "HISS single point with a search for lower states in our DFT code (247 atoms): 81 s on one H200.", "r²SCAN displacements of hydrogen in our DFT code, 3 runs (247 atoms): 679 to 1,013 s each on 16 vCPUs (AMD EPYC 9755, Intel Xeon, Intel Xeon 6975P-C)."]}